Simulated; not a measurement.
{"formula": "ZrPd3In2", "space_group": "P4/mmm", "property": "plasma frequency and Fermi velocity", "method": {"name": "r²SCAN", "program": "The DFT code and BoltzTraP2 26.3.1", "known_error": "In our tests on 28 metals, its plasma frequencies missed the measured ones by 13% in the median and were mostly too high, most of all in the magnets Fe and FeSn, at 1.7 and 2.6 times the measured."}, "notes": ["BoltzTraP2 interpolated the bands from 1155 irreducible k-points. The sums over the Fermi surface are at 300 K, without spin–orbit coupling. The plasma frequency is Drude's, unscreened. All electrons are taken to have one mean free path λ, which isn't calculated. Correlations that make electrons heavier are left out."], "caution": "The crystal's structure or ground state is in some doubt; see the notes after the results.", "structure": {"cell": {"a": 3.396, "c": 9.399}, "sites": [["Zr", "1a", 0, 0, 0], ["Pd", "1d", 0.5, 0.5, 0.5], ["Pd", "2h", 0.5, 0.5, 0.1564], ["In", "2g", 0, 0, 0.3346]], "relaxed_in": "r²SCAN", "starting_structure": "a calculated one from the Alexandria database"}, "values": {"plasma_frequency_eV": 4.64, "rms_fermi_velocity_1e5_m_per_s": 7.51, "resistivity_times_mean_free_path_1e-16_ohm_m2": 17.8, "lowest_plasma_frequency_eV": 2.69, "highest_plasma_frequency_eV": 5.36, "resistivity_times_mean_free_path_along_best_axis_1e-16_ohm_m2": 13.4, "resistivity_times_mean_free_path_along_worst_axis_1e-16_ohm_m2": 53.0}, "ground_state": {"method": "r²SCAN", "program": "dft", "energy_above_hull_meV_per_atom": 80, "magnetic_order": "none"}, "notes_on_the_results": {"notes": ["The plasma frequency is 5.36 eV in the ab plane and 2.69 along c, with a root mean square of 4.64. On their own k-mesh, these sums have 0.26 states per eV and atom at the Fermi level.", "The resistivity times λ is 13.4 × 10⁻¹⁶ Ω m² in the ab plane and 53.0 along c, with a harmonic mean of 17.8.", "The remaining notes are on the crystal's structure and ground state.", "Another structure of this formula, one from Alexandria in space group P-3m1, lies 58 meV per atom below the crystal."]}, "run_times": {"this_property": ["r²SCAN single point with band energies, 5 runs (6 atoms, 384 k-points): from 11 s (bands at 84 k-points) to 35 s (bands at 320 k-points) on 4 vCPUs (Intel Xeon), summing to 2.1 min.", "r²SCAN single point with band energies, 2 runs (6 atoms, 384 k-points): 9 s (bands at 440 k-points) and 15 s (bands at 1,155 k-points) on 16 vCPUs (Intel Xeon).", "BoltzTraP2, band interpolation and Boltzmann transport, 4 runs (6 atoms, 4 bands): from 7 s (84 irreducible k-points) to 14 s (1,155 irreducible k-points) on 4 vCPUs (Intel Xeon), summing to 47 s.", "Together these used 18 vCPU-minutes."]}}